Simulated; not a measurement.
{"formula": "KSb4F13", "space_group": "I4/m", "property": "electric field gradients and quadrupole couplings", "method": {"name": "r²SCAN+rVV10", "program": "dft", "known_error": "In our tests on 74 crystals, 83 quadrupole couplings of various elements lay typically 10% from the measured ones, and within 25% four times in five, though small ones can be far off."}, "notes": ["The gradients are for atoms at rest. Vzz is the tensor's principal value of largest size. A coupling is the size of eQVzz/h, for the isotope's tabulated quadrupole moment Q (Stone, IAEA, INDC(NDS)-0833, 2021). A site's number counts its element's sites in the structure's order.", "Spin–orbit coupling is left out, which can move the gradients at and beside Sb. In our tests it moved some heavy elements' by next to nothing, and Bi's in Bi₂Se₃ by over half.", "The remaining notes are on the crystal's structure and ground state.", "A real form can lie above another if it is made at high pressure or temperature. DFT can also misrank two forms, as r²SCAN puts rutile above anatase, and hcp Co above bcc.", "The gap of a halide in r²SCAN+rVV10 is typically 25 to 35% too narrow, by our tests."], "caution": "The crystal's structure or ground state is in some doubt; see the notes after the results.", "structure": {"cell": {"a": 9.913, "c": 5.556}, "sites": [["K", "2a", 0, 0, 0], ["Sb", "8h", 0.2256, 0.4944, 0], ["F", "2b", 0, 0, 0.5], ["F", "8h", 0.0683, 0.6178, 0], ["F", "16i", 0.1123, 0.2041, 0.2516]], "relaxed_in": "r²SCAN+rVV10", "starting_structure": "a calculated one from the Materials Project"}, "values": {"sites": {"K": {"Vzz_1e21_V_per_m2": -1.05, "asymmetry": 0.0, "isotope": "39K", "quadrupole_coupling_size_MHz": 1.53, "highest_NQR_line_MHz": 0.763}, "Sb": {"Vzz_1e21_V_per_m2": -37.2, "asymmetry": 0.14, "Vzz_axis": "at right angles to c", "isotope": "121Sb", "quadrupole_coupling_size_MHz": 488, "highest_NQR_line_MHz": 146}, "F1": {"Vzz_1e21_V_per_m2": -5.68, "asymmetry": 0.0}, "F2": {"Vzz_1e21_V_per_m2": 9.83, "asymmetry": 0.45}, "F3": {"Vzz_1e21_V_per_m2": 11.7, "asymmetry": 0.12}}}, "ground_state": {"method": "r²SCAN+rVV10", "program": "dft", "energy_above_hull_meV_per_atom": 63, "magnetic_order": "none"}, "notes_on_the_results": {"notes": ["Among the atoms of Sb, Vzz lies along 2 different directions.", "By Löwdin's projections, Sb's p orbital along the axis of Vzz holds 0.67 electrons, and the two across it 0.41 each on average. These counts move charge from anions to cations, so they compare only between sites with like neighbours, and to about 0.03 electron. In our tests such counts followed large changes of a gradient, but not always those of about 10%.", "The remaining notes are on the crystal's structure and ground state.", "The crystal lies 63 meV per atom above another structure of this formula, one from the Materials Project in space group I-4."]}, "run_times": {"this_property": ["r²SCAN+rVV10 single point with electric field gradients (18 atoms, 160 k-points): 9 s on 16 vCPUs (AMD EPYC).", "r²SCAN+rVV10 single point (18 atoms, 160 k-points): 11 s on 16 vCPUs (AMD EPYC).", "Together these used 5.3 vCPU-minutes."]}}